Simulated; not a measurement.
{"formula": "NiCl2", "space_group": "R-3m", "property": "the electronic and static permittivities, Born charges and optical vibrations at Γ", "method": {"name": "the dielectric response, starting from the crystal as relaxed in r²SCANh", "program": "our DFT code", "run_in": "r²SCAN+rVV10, with HSE06's ε∞", "as_run": ["A magnet's response isn't set up here in r²SCANh, so the crystal was relaxed again in r²SCAN+rVV10. Its cell is then 6.4% smaller, and its gap on the k-mesh is 2.35 eV."], "in_general": "Perturbation theory gives the electronic permittivity and, except in most magnets, the Born charges. Where it can't take the ground state's functional, another stands in. Harmonic vibrations give the ions' part. Against measurements, r²SCAN's electronic permittivity was typically 5% off (HSE06's 2%), at worst 31% high or 66% low, and the top frequency 3%. Across 120 crystals, r²SCAN's static permittivity was typically 4% off below 20, and 21% above. Our DFT code gives the electrons' response and force constants. A repeat uses VASP. Our own scripts take slopes where runs give only forces or Berry phases, impose symmetry and sum rules, find the modes, and apply Gonze and Lee's formulas.", "caveats": ["Our DFT code calculated the vibrations at Γ and the Born charges in r²SCAN+rVV10, from the forces and the Berry phases with atoms moved, for the relaxed crystal, in its magnetic order. Perturbation theory here doesn't take that functional with spin, so the electronic permittivity is HSE06's, on the same structure. In our tests HSE06's electronic permittivity was 5% below the measured one in MnO, and 7 to 25% below PBEsol+U's in four oxides."]}, "notes": ["Our DFT code calculated the vibrations at Γ and the Born charges in r²SCAN+rVV10, from the forces and the Berry phases with atoms moved, for the relaxed crystal, in its magnetic order. Perturbation theory here doesn't take that functional with spin, so the electronic permittivity is HSE06's, on the same structure. In our tests HSE06's electronic permittivity was 5% below the measured one in MnO, and 7 to 25% below PBEsol+U's in four oxides."], "values": {"electronic_permittivity": "3.61 (in HSE06, on the structure from r²SCAN+rVV10)", "static_permittivity": 5.2, "refractive_index": "1.9 (in HSE06, on the structure from r²SCAN+rVV10)", "birefringence": "0.229 (in HSE06, on the structure from r²SCAN+rVV10)", "lowest_optical_vibration_at_Γ_in_cm⁻¹": "176 (in r²SCAN+rVV10)", "highest_vibration_at_Γ_without_the_longitudinal_shift_in_cm⁻¹": "277 (in r²SCAN+rVV10)", "highest_vibration_at_Γ_with_the_longitudinal_shift_in_cm⁻¹": 292}, "structure": {"cell": {"a": 3.475, "c": 18.04}, "sites": [["Ni", "3a", 0, 0, 0], ["Cl", "6c", 0, 0, 0.2602]], "relaxed_in": "r²SCANh", "starting_structure": "a measured one from the Crystallography Open Database"}, "notes_on_the_results": {"notes": ["A magnet's response isn't set up here in r²SCANh, so the crystal was relaxed again in r²SCAN+rVV10. Its cell is then 6.4% smaller, and its gap on the k-mesh is 2.35 eV.", "Electronic permittivity ε∞, with the ions held: 3.89 in the plane of a and b and 3.04 along c, with a mean of 3.61. Well below the gap and above the vibrations, the mean gives a refractive index of 1.900, and the birefringence is 0.229, with the lower index for a field along c.", "Born charges in e, as means over directions: Ni +1.75 (principal values +1.00, +2.13 and +2.13), Cl −0.88 (principal values −1.07, −1.07 and −0.50).", "Static permittivity, with the ions free and the cell held: 6.17 in the plane of a and b and 3.38 along c, with a mean of 5.24. Of the 1.63 that the ions add to the mean, 1.52 comes from the vibration at 228 cm⁻¹ (kinetic energy 55% Ni and 45% Cl). The polar vibrations' mean frequency, weighted by what each adds and taken over inverse squares, is 230 cm⁻¹.", "Optical vibrations at Γ, without the longitudinal shift, in cm⁻¹: 176 (×2), 228* (×2), 272, 277*. Those marked * are infrared-active. The lowest one's kinetic energy is 100% Cl, and the highest one's 55% Ni and 45% Cl. With the field that a long polar wave brings, the highest frequency in any direction is 292 cm⁻¹.", "For comparison, the crystal was relaxed again and calculated wholly in PBEsol, with a U of 6.2 eV on Ni, without dispersion forces. Its volume there is 9.9% larger. That gives a mean electronic permittivity of 3.55 and a static one of 5.12, with the lowest vibration at 167 cm⁻¹."]}, "run_times": {"this_calculation": ["Our DFT code, r²SCAN+rVV10 single point (6 atoms, 100 k-points, spin-polarised): 11 s on 4 vCPUs (AMD EPYC).", "Our DFT code, r²SCAN+rVV10 relaxation (6 atoms, 100 k-points, spin-polarised, 9 steps): 56 s on 4 vCPUs (AMD EPYC).", "Our DFT code, r²SCAN+rVV10 relaxation (6 atoms, 432 k-points, spin-polarised, 2 steps): 35 s on 16 vCPUs (AMD EPYC).", "Our DFT code, r²SCAN+rVV10 single point with band energies, 2 runs (6 atoms, 432 k-points, spin-polarised): 5 s (bands at 61 k-points) and 16 s (bands at 47 k-points) on 16 vCPUs (AMD EPYC).", "Our DFT code, r²SCAN+rVV10 single point with band energies (6 atoms, 432 k-points, bands at 26 k-points, spin-polarised): 16 s on 4 vCPUs (AMD EPYC).", "Our DFT code, r²SCAN+rVV10 finite-difference Γ-point phonons with their ground state (6 atoms, 128 k-points, spin-polarised): 84 s on 16 vCPUs (AMD EPYC).", "Our DFT code, r²SCAN+rVV10 single point with Berry-phase polarisation, 4 runs (6 atoms, 9×9×9 k-mesh, spin-polarised): 18 to 47 s each on 16 vCPUs (AMD EPYC), summing to 2.2 min.", "Our DFT code, HSE06 single point (6 atoms, 49 k-points, spin-polarised): 25 s on 16 vCPUs (AMD EPYC).", "Our DFT code, HSE06 DFPT permittivity and Born charges with their ground state (6 atoms, 49 k-points, 64-point k-mesh for the field's response in a reduced basis, 4×4×4 k-mesh for the exact exchange in that response, spin-polarised): 20 min on 32 vCPUs (AMD EPYC).", "Our DFT code, PBEsol+U single point (6 atoms, 100 k-points, spin-polarised): 4 s on 4 vCPUs (AMD EPYC).", "Our DFT code, PBEsol+U relaxation, 3 runs (6 atoms, spin-polarised): from 9 s (100 k-points, 2 steps) to 30 s (100 k-points, 12 steps) on 4 vCPUs (AMD EPYC), summing to 54 s.", "Our DFT code, PBEsol+U single point with band energies, 3 runs (6 atoms, 289 k-points, spin-polarised): from 6 s (bands at 11 k-points) to 11 s (bands at 57 k-points) on 4 vCPUs (AMD EPYC), summing to 28 s.", "Our DFT code, PBEsol+U DFPT Γ-point phonons, permittivity and Born charges with their ground state (6 atoms, 128 k-points, 128-point k-mesh for the field's response in a reduced basis, spin-polarised): 73 s on 16 vCPUs (AMD EPYC).", "Together these used 13 vCPU-hours."]}}